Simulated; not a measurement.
{"molecule": "TeCl(SH)", "what": "The cross section and rate for the ionisation of chloro(sulfanyl)tellurium by electrons, with its polarisability, in the gas", "formula": "HClSTe", "ligands": {"SH": "sulfanyl"}, "about": "Each species is calculated as one molecule in vacuum, in its lowest form found. Molecules are chosen to fill series, and some have never been made.", "series": ["The ions of MCl(SH), in the gas", "The ions of Te(SH)X, in the gas", "The ions of TeClX, in the gas", "The ions of TeCl₂₋ₙ(SH)ₙ, in the gas"], "method": {"structure": "The lowest form found of the neutral, a singlet, from starts that the learned potential OrbMol-v2 proposed. It was relaxed in ωB97X-D3(BJ), in PySCF.", "cross_section": "The binary-encounter-Bethe (BEB) model of Kim and Rudd (Phys. Rev. A 50, 3954), a formula with no fitted constant, on the binding and kinetic energies of Hartree–Fock orbitals from PySCF 2.15.1. Those are in def2-TZVP. The level with the largest share (93%) of the orbital that ωB97X-D3(BJ)'s ion lacks is moved to ωB97M-V's vertical ionisation energy, as is any that lies above that, and the others keep Hartree–Fock's energies, which are often too deep. The rates depend strongly on those levels, so they're rougher than the peak. It's the total over all the ions that a collision gives, but leaves out excitation followed by autoionisation. Orbitals of like energies are listed together. Atoms beyond Ne have that basis uncontracted, and SBKJC core potentials, after Huo and Kim (Chem. Phys. Lett. 319, 576). Ionisation from those cores is left out.", "on_G₀W₀'s_levels": "The same sum, on ωB97X-D3(BJ)'s orbitals in that basis, with their binding energies from PySCF's G₀W₀ (density-fitted, by analytic continuation), and with no level moved. Each estimates a band of the photoelectron spectrum, without spin–orbit coupling, though beyond about 20 eV a real band often breaks up into satellites. Levels that DFT puts deeper than 40 eV only keep DFT's energies, and are marked so. A level's make-up is Löwdin's, in the free atoms' orbitals.", "dipole_and_polarisability": "ωB97M-V without its VV10 term, in PySCF, with all electrons in x2c-TZVPPall and diffuse functions. The polarisability is the electronic part alone, from the dipole in small static fields."}, "checks_against_measurements": ["On 13 measured peak cross sections of main-group molecules (etchants, CO2 and halides of Si, Ga, Ge and Sn), BEB on Hartree–Fock's levels is off by a mean of 1.54 Å² (20.6%), and it misses the limits that were set beforehand (20% in values, 50% in their differences, and 85% of those with the right sign). Its mean signed error is -9.8%, and its largest is 3.71 Å². Its differences between related molecules are 38% off, and 10 of the 11 that are clearly not zero have the right sign. On those 13, BEB on G₀W₀'s levels is off by 22.7%, and misses the limits too. On 7 more (alcohols, oxides of nitrogen and C2H2), which are too few to judge, the two are off by 12.5% and 20.6%, or 16.1% and 19.5% with a rough value for SiMe4.", "The rates, and the cross sections away from the peak, aren't checked.", "On 240 measured photoelectron bands up to 20 eV, of 50 small closed-shell molecules with no metal (matched in order), G₀W₀ is off by a mean of 0.24 eV (1.6%) and at most 1.0 eV, which passes the limit of 3% that was set beforehand. On 58 measured first bands of closed shells, many with heavy atoms, G₀W₀ is off by a mean of 0.15 eV (1.3%) and at most 0.5 eV, which passes the limit of 3% that was set beforehand. Radicals' aren't checked.", "On 16 measured polarisabilities (of hydrides, halides, three metallocenes and OsO4), ωB97M-V is off by a mean of 0.31 Å³ (3.6%), which passes the limit of 6% that was set beforehand, as do its trends. It had no case like this one, so this counts as unchecked."], "vertical_ionisation_energy_eV": {"ωB97M-V": 8.81, "PBE0-D3(BJ)": 8.72, "r²SCAN-D4": 8.62, "B2GP-PLYP-D3(BJ)": 8.74, "CCSD(T)": 8.79}, "Hartree–Fock_orbitals_[binding_eV,kinetic_eV,electrons]": [[8.9, 15.1, 2, "moved to the ionisation energy"], [10.9, 19.2, 2], [11.6, 20.0, 2], [13.1, 21.3, 2], [13.4, 18.7, 2], [14.0, 18.8, 2], [15.7, 18.0, 2], [21.4, 13.0, 2], [27.2, 11.4, 2], [29.7, 13.0, 2]], "BEB_cross_section_Å²": {"10 eV": 0.323, "12 eV": 1.05, "15 eV": 2.83, "20 eV": 5.86, "30 eV": 9.45, "50 eV": 11.8, "70 eV": 11.9, "100 eV": 11.1, "200 eV": 8.21, "500 eV": 4.56, "1000 eV": 2.7}, "its_peak": {"eV": 60, "Å²": 12.0}, "BEB_rate_coefficient_for_Maxwellian_electrons_m³_per_s": {"kT = 2 eV": {"value": 5.6e-16, "with_the_methods'_highest_and_lowest_ionisation_energies": [5.6e-16, 6.1e-16]}, "kT = 3 eV": {"value": 3.9e-15, "with_the_methods'_highest_and_lowest_ionisation_energies": [3.9e-15, 4.1e-15]}, "kT = 5 eV": {"value": 2.2e-14, "with_the_methods'_highest_and_lowest_ionisation_energies": [2.2e-14, 2.3e-14]}, "kT = 10 eV": {"value": 9.9e-14, "with_the_methods'_highest_and_lowest_ionisation_energies": [9.9e-14, 1e-13]}}, "on_G₀W₀'s_levels": {"G₀W₀_levels_[binding_eV,kinetic_eV,electrons,make-up]": [[8.7, 15.9, 2, "79% Te 5p"], [10.4, 19.6, 2, "83% S 3p"], [11.2, 21.3, 2, "54% Cl 3p, 26% S 3p"], [12.2, 20.9, 2, "83% Cl 3p"], [12.6, 17.5, 2, "45% Cl 3p, 25% S 3p"], [13.3, 18.7, 2, "44% Cl 3p, 23% S 3p"], [14.8, 18.0, 2, "47% S 3p, 21% H 1s"], [19.3, 13.4, 2, "56% Te 5s"], [23.5, 11.8, 2, "58% S 3s"], [25.3, 12.5, 2, "71% Cl 3s"]], "BEB_cross_section_Å²": {"10 eV": 0.362, "12 eV": 1.25, "15 eV": 3.4, "20 eV": 6.7, "30 eV": 10.7, "50 eV": 13.1, "70 eV": 13.1, "100 eV": 12.1, "200 eV": 8.89, "500 eV": 4.91, "1000 eV": 2.9}, "its_peak": {"eV": 58, "Å²": 13.2}, "BEB_rate_coefficient_for_Maxwellian_electrons_m³_per_s": {"kT = 2 eV": 6.6e-16, "kT = 3 eV": 4.5e-15, "kT = 5 eV": 2.5e-14, "kT = 10 eV": 1.1e-13}, "agreement": "Its first level, at 8.68 eV, is 1% below ωB97M-V's vertical ionisation energy without its spin–orbit shift. Its peak is 10% above that on Hartree–Fock's levels, and its rate at kT = 3 eV is 18% above theirs."}, "in_ωB97M-V": {"dipole_moment_D": 1.91, "mean_polarisability_Å³": 11.5}, "atoms_in_ωB97X-D3(BJ)_Å": "Te 0.000 0.000 0.000; Cl -2.135 -0.188 -0.917; S 0.509 -2.251 0.325; H 1.020 -2.500 -0.889", "run_times": ["ωB97X-D3(BJ) relaxations of a neutral species, with its vibrations, and its single points in four functionals and with spin–orbit coupling, and its ions at that structure, its Hartree–Fock orbitals and its dipole in small fields, in PySCF (4 atoms): 179 s on 4 vCPUs (Intel Xeon).", "ωB97X-D3(BJ) single points of a neutral and its cation, with the neutral's Hartree–Fock orbitals and G0W0 levels, in PySCF (4 atoms): 39 s on 4 vCPUs (AMD EPYC)."]}